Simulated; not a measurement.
{"formula": "Y8IrIn2", "space_group": "C2/m", "property": "relaxed structure and formation energy", "method": {"name": "r²SCAN", "program": "dft", "known_error": "On alloys and other crystals with few anions or none in our tests, it missed measured formation enthalpies by 0.05 eV per atom and volumes by 1.5% on average. Its competing phases and elements may have used any of our builds. Put on one zero, their energies agreed within 0.13 meV per atom in nine of ten, but about one magnetic run in fifty ended in another state."}, "notes": ["The values with spin–orbit coupling rest on a further run, with no atom moved. All the others leave it out.", "The hull is built from a list of measured and predicted phases of these elements, in the same method. Most of those were relaxed by a learned potential and then loosely by DFT, which in a few left the potential's cell as it was.", "In our tests the cohesive energies of 22 transition metals missed by 0.4 eV per atom on average, and a compound carries its elements' errors in proportion.", "The states at the Fermi level are averaged over about 0.1 eV.", "A label such as Y1 counts that element's sites, in the structure's order.", "The formation energy is relative to hcp Y (ferromagnetic in r²SCAN, unlike the real metal; the moments lower that metal by about 40 meV per Y atom), fcc Ir and tetragonal In.", "Our list of phases has no other structure of this formula, so none was compared."], "structure": {"cell": {"a": 19.136, "b": 5.131, "c": 6.701, "beta": 107.79}, "sites": [["Y", "4i", 0.0883, 0, 0.4397], ["Y", "4i", 0.1461, 0, 0.983], ["Y", "4i", 0.2854, 0, 0.6842], ["Y", "4i", 0.4804, 0, 0.2096], ["Ir", "2a", 0, 0, 0], ["In", "4i", 0.3211, 0, 0.2593]], "relaxed_in": "r²SCAN", "before_relaxation": {"source": "a calculated one from the Alexandria database", "space_group": "C2/m", "cell": {"a": 19.081, "b": 5.122, "c": 6.707, "beta": 106.61}, "sites": [["Y", "4i", 0.089, 0, 0.4428], ["Y", "4i", 0.1461, 0, 0.9809], ["Y", "4i", 0.2867, 0, 0.6874], ["Y", "4i", 0.48, 0, 0.2132], ["Ir", "2a", 0, 0, 0], ["In", "4i", 0.3187, 0, 0.256]]}}, "values": {"formation_energy_eV_per_atom": -0.429, "energy_above_hull_meV_per_atom": 86, "cohesive_energy_eV_per_atom": 4.51, "band_gap_eV": 0.0, "states_at_fermi_level_per_eV_per_atom": 0.75, "unenhanced_sommerfeld_coefficient_mJ_per_K2_per_mol_of_atoms": 1.76, "density_g_per_cm3": 6.01, "volume_Å3_per_atom": 28.48, "magnetic_order": "none", "formation_energy_with_spin_orbit_eV_per_atom": -0.428, "band_gap_with_spin_orbit_eV": 0.0, "states_at_fermi_level_with_spin_orbit_per_eV_per_atom": 0.76, "dimensions_of_bonding": 3, "is_polar": false, "nearest_neighbours_Å": {"Y–Ir": 2.83, "Y–In": 3.13}, "neighbours": {"Y1": "1 Ir at 2.91 Å, 8 Y at 3.36 to 3.79 Å and 2 In at 3.39 Å", "Y2": "1 Ir at 2.83 Å, 3 In (2 at 3.20 and 1 at 3.30 Å) and 7 Y at 3.39 to 3.79 Å", "Y3": "4 In (1 at 3.13, 2 at 3.37 and 1 at 3.70 Å) and 8 Y at 3.39 to 3.79 Å", "Y4": "2 Ir at 3.00 Å, 6 Y at 3.12 to 3.73 Å and 1 In at 3.17 Å", "Ir": "8 Y (2 at 2.83, 2 at 2.91 and 4 at 3.00 Å) [cube]", "In": "10 Y at 3.13 to 3.70 Å"}, "lowest_mixture_of_other_formulas": [{"formula": "Y8IrIn3", "space_group": "P6_3mc", "share_of_atoms": 0.727, "formation_energy_eV_per_atom": -0.608, "structure_is_by_analogy": true}, {"formula": "Y", "share_of_atoms": 0.167}, {"formula": "Y5Ir2", "space_group": "C2/c", "share_of_atoms": 0.106, "formation_energy_eV_per_atom": -0.685, "structure_is_from": "the Materials Project"}], "energy_above_that_mixture_meV_per_atom": 86}, "notes_on_the_results": {"notes": ["DFT reaches this structure both by itself and after a learned potential has taken the relaxation's first steps. No distortion of lower symmetry was looked for, except any that an order of spins or orbitals brings, so the crystal may be unstable against one.", "No lower state came from starting with parallel or opposed spins."]}, "run_times": {"relaxation_and_ground_state": ["The learned potential PET-MAD, first guess at the structure, which DFT may not use (11 atoms): 12 s on 4 vCPUs (Intel Xeon).", "r²SCAN single point, 3 runs (11 atoms): from 19 s (120 k-points, light settings) to 36 s (36 k-points, spin-polarised) on 4 vCPUs (AMD EPYC), summing to 86 s.", "r²SCAN single point, 10 runs (11 atoms): from 13 s (336 k-points) to 24 s (120 k-points, spin-polarised, light settings) on 16 vCPUs (AMD EPYC), summing to 3.2 min.", "r²SCAN relaxation, 4 runs (11 atoms): from 8 s (48 k-points, 4 steps) to 90 s (144 k-points, spin-polarised, 9 steps) on 16 vCPUs (AMD EPYC), summing to 3.0 min.", "r²SCAN single point with band energies (11 atoms, 144 k-points, bands at 222 k-points): 17 s on 16 vCPUs (AMD EPYC).", "r²SCAN single point with density of states (11 atoms, 72 k-points, 576-point k-mesh for the density of states): 11 s on 16 vCPUs (AMD EPYC).", "r²SCAN+SOC single point with density of states (11 atoms, 72 k-points, 576-point k-mesh for the density of states): 43 s on 16 vCPUs (AMD EPYC).", "Together these used 2.1 vCPU-hours."]}}